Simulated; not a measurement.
{"fragment": "cyclo[C(CH2CH3)(O)CHCHCHCH]", "formula": "C7H9O", "face": "Co(0001)", "about": "Part of a network of reactions for the thermal atomic layer deposition of Co on itself. The slab was cut from the crystal at rev-vdW-DF2's lattice (a = 2.478, c = 4.003 Å), and is 6.0 Å thick, with its lowest 50% of atoms held. It's a magnet in rev-vdW-DF2, with up to 1.7 μB on an atom, and the learned potentials that proposed its structures take no spin. In rev-vdW-DF2's tests of this slab with Cl, CO and an adatom, a finer k-mesh than the energies' moved an energy of adsorption by up to 0.02 eV (1.2%), a wider cell (where the site was the same) by 0.01 eV (0.7%), and more held layers by 0.02 eV (0.9%), where the percentages are of those energies' mean size. r²SCAN+rVV10 makes the clean slab a stronger magnet than rev-vdW-DF2 does (1.80 μB an atom against 1.67), and can stand apart on it: counted from CH₄ and H₂, it puts a C atom 0.67 eV higher, against at most 0.13 on the pure metals without spin.", "method": "Plane-wave PAW DFT. rev-vdW-DF2 made the structures and vibrations, from starts that learned potentials proposed, and r²SCAN+rVV10, optB88-vdW and RPBE are single points on those structures. optB88-vdW is close kin to rev-vdW-DF2, so their agreement shows little, and RPBE has no dispersion, so it binds large fragments too weakly. A star marks what is adsorbed. Each fragment is alone in its cell on a clean face, where a film that grows is crowded and rough. Energies are electronic, with no zero-point energy unless they say so. The slab is Co64, with its lowest 32 atoms held, in a cell of 0.85 nm² by 25 Å, with a dipole correction. Its k-mesh is 2×2 shifted for structures and 3×3 shifted for energies, which are extrapolated from a Gaussian smearing of 0.2 eV. Each energy had a search for lower electronic states. rev-vdW-DF2's also tested for a magnet, and the other methods have spin only where it found one. Free molecules and solids were relaxed in rev-vdW-DF2 too, in cells and meshes of their own, and each method has one cutoff for them and the slab. Atoms count as bonded within 1.22 times the sum of their covalent radii plus 0.1 Å, and hollows of different stacking aren't told apart. Wavenumbers are with the slab held still, so by the reduced mass the stretch of a bond to one of its atoms is too low, by up to about half where that atom is much the lighter.", "search": "The learned potential PET-MAD relaxed 112 starts, which were made by docking it at random sites. It then tried 96 changes to the lowest. Another learned potential relaxed 144 more starts. DFT relaxed 5 of the proposed structures.", "known_errors": ["Against 9 binding energies of H, O and small molecules on Ru, Rh and Ir, derived from measurements, the mean absolute error was 0.33 eV (29% of the mean size) in rev-vdW-DF2, 0.49 (43%) in r²SCAN+rVV10, 0.33 (29%) in optB88-vdW and 0.29 (25%) in RPBE. In rev-vdW-DF2, all of them were too strong. RPBE's error is mostly that of NH₃ and two alkanes, which it binds too weakly or not at all. In rev-vdW-DF2, 7 differences between them of over 0.2 eV (0.61 on average) were 25% off, and 100% had the right sign. So rev-vdW-DF2 missed our pass mark (0.2 eV and 25%, with differences under 50% off and 85% right in sign). Trends between faces are barely tested. No measured case had a halogen, a precursor or a large ligand, or was on Mo or a compound.", "A random 75 early fragments were searched again, about three times as hard and from another seed. In rev-vdW-DF2 that found a state over 0.1 eV lower (3% of a mean formation energy) in 6 of them, by at most 0.8 eV. The larger ones among them had had about 50 to 65 starts on PET-MAD, where later ones have 112."], "first_starts_that_became_something_else_on_PET-MAD": {"CH3CH2C(O)CHCHCHCH*": 20, "cyclo[C(CH2CH3)(O)CCHCHCH]* + H*": 3, "CH3CH2CO* + CHCHCHCH*": 2, "cyclo[C(CH2CH3)(O)CHCCHCH]* + H*": 1, "others": 2}, "formation_energy_eV": {"reaction": "7 CH4(g) + H2O(g) → cyclo[C(CH2CH3)(O)CHCHCHCH]* + 10.5 H2(g)", "rev-vdW-DF2": 6.0, "r²SCAN+rVV10": 6.44, "optB88-vdW": 6.05, "RPBE": 9.05, "range": "3.05 eV, 44% of their mean size (0.44 eV without RPBE)", "signs": "agree"}, "in_rev-vdW-DF2": {"bonded": "C to 1 Co (×5); O to 3 Co", "bonds_to_the_slab_Å": {"C8–Co(s)": [2.32], "O9–Co(s)": [2.01, 2.02, 2.07], "C10–Co(s)": [2.18], "C12–Co(s)": [2.03], "C14–Co(s)": [2.03], "C16–Co(s)": [2.17]}, "own_bonds_Å": {"C1–C5": 1.53, "C5–C8": 1.54, "C8–O9": 1.46, "C8–C10": 1.55, "C10–C12": 1.46, "C12–C14": 1.47, "C8–C16": 1.55, "C14–C16": 1.46}, "bader_charge_e": -1.11, "bader_charges_e": {"C1": 0.03, "C5": 0.06, "C8": 0.43, "O9": -1.05, "C10": -0.24, "C12": -0.13, "C14": -0.13, "C16": -0.25}, "work_function_eV": {"clean": 5.21, "with_it": 4.02}, "d_band_centre_of_the_bonded_atoms_when_clean_eV": -1.39, "moment_of_the_cell_μB": {"clean": 106.89, "with_it": 106.06}, "largest_move_of_a_slab_atom_Å": 0.14, "wavenumbers_cm-1": "82 95 112 122 158 190 226 254 334 372 413 444 470 534 578 624 689 736 747 758 762 855 881 891 920 952 963 1012 1020 1032 1075 1108 1169 1222 1258 1277 1292 1309 1362 1417 1447 1451 2930 2948 2949 2964 2968 3009 3021 3066 3077", "poses_and_their_eV_above_it_on_the_structures_mesh": [["C to 1 Co (×5); O to 3 Co", 0.0], ["O to 3 Co; C to 1 Co (×3); C to 2 Co", 0.01], ["O to 3 Co; C to 2 Co; C to 1 Co (×3)", 0.03], ["O to 3 Co; C to 1 Co (×3); C to 2 Co", 0.05], ["O to 3 Co; C to 2 Co; C to 1 Co (×3)", 0.06]], "structure_Å": "C1 0.00 0.00 4.08; H2 -0.03 -0.92 3.48; H3 -0.97 0.51 3.98; H4 0.11 -0.29 5.14; C5 1.17 0.89 3.66; H6 2.12 0.36 3.83; H7 1.19 1.82 4.25; C8 1.14 1.29 2.17; O9 1.14 0.04 1.41; C10 2.35 2.21 1.85; H11 3.31 1.90 2.28; C12 1.89 3.57 2.07; H13 2.47 4.33 2.61; C14 0.41 3.58 2.07; H15 -0.16 4.34 2.61; C16 -0.06 2.22 1.84; H17 -1.03 1.93 2.27; Co(s) 1.14 1.41 -0.14; Co(s) -0.15 -0.76 0.08; Co(s) 2.43 -0.76 0.08; Co(s) 2.41 3.52 0.11; Co(s) -0.12 3.53 0.11"}, "run_times": ["a search for a fragment's poses with the learned potential PET-MAD (81 atoms): 724 s on 16 vCPUs (AMD EPYC).", "relaxations with a learned potential, and not DFT (81 atoms): 23 s on one shared H100.", "rev-vdW-DF2 relaxation of a slab, 6 runs (64 to 81 atoms): 82 to 779 s each on 16 vCPUs (AMD EPYC, Intel Xeon).", "rev-vdW-DF2 single point on a slab, with a search for lower electronic states, 4 runs (64 to 81 atoms): 125 to 431 s each on 16 vCPUs (AMD EPYC, Intel Xeon).", "r²SCAN+rVV10 single point on a slab, with a search for lower electronic states, 2 runs (64 to 81 atoms): 301 to 816 s each on 16 vCPUs (AMD EPYC, Intel Xeon).", "optB88-vdW single point on a slab, with a search for lower electronic states, 2 runs (64 to 81 atoms): 136 to 220 s each on 16 vCPUs (AMD EPYC, Intel Xeon).", "RPBE single point on a slab, with a search for lower electronic states, 2 runs (64 to 81 atoms): 103 to 534 s each on 16 vCPUs (AMD EPYC, Intel Xeon).", "rev-vdW-DF2 force constants of an adsorbate by finite differences in the DFT code, 3 runs (81 atoms): 881 to 1,831 s each on 16 vCPUs (AMD EPYC, Intel Xeon)."]}